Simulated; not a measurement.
{"formula": "Li2TaNbOs2Si2", "space_group": "P-4m2", "property": "effective masses", "method": {"name": "r²SCAN without spin–orbit coupling or phonons, as the bare bands' conductivity masses, averaged over each edge's carriers at 300 K", "program": "The DFT code and BoltzTraP2 26.3.1", "known_error": "We have no test on the edges of a gap that may lie between d levels, whose masses depend strongly on the functional."}, "notes": ["A carrier's mass is the harmonic mean over directions.", "The distance to the next band is the least at one k-point, among the states within 0.1 eV of the edge.", "Spin–orbit coupling on its heavy atoms can change the masses markedly.", "The remaining notes are on the crystal's structure and ground state.", "In an intermetallic compound, boride, carbide or silicide of a transition metal, the gap in r²SCAN can be too wide as well as too narrow."], "caution": "Some of these results are doubtful; see the notes after them.", "structure": {"cell": {"a": 4.274, "c": 6.043}, "sites": [["Li", "2g", 0, 0.5, 0.251], ["Ta", "1a", 0, 0, 0], ["Nb", "1c", 0.5, 0.5, 0.5], ["Os", "2g", 0, 0.5, 0.7506], ["Si", "1b", 0.5, 0.5, 0], ["Si", "1d", 0, 0, 0.5]], "relaxed_in": "r²SCAN", "starting_structure": "a calculated one from the Open Quantum Materials Database"}, "values": {"electron_mass_mₑ": 0.33, "electron_masses_by_direction_mₑ": {"in the ab plane": 0.34, "along c": 0.32}, "electron_density_of_states_mass_mₑ": 0.34, "effective_density_of_conduction_states_at_300_K_per_cm3": 4.9e+18, "conduction_bottom_at": "M", "distance_to_the_next_conduction_band_eV": 0.12, "hole_mass_mₑ": 0.55, "hole_masses_by_direction_mₑ": {"in the ab plane": 0.55, "along c": 0.53}, "hole_density_of_states_mass_mₑ": 1.2, "effective_density_of_valence_states_at_300_K_per_cm3": 3.1e+19, "valence_top_at": "R", "distance_to_the_next_valence_band_eV": 0.01}, "ground_state": {"method": "r²SCAN", "program": "dft", "energy_above_hull_meV_per_atom": 0, "magnetic_order": "none"}, "notes_on_the_results": {"notes": ["The gap of these bands, 0.39 eV, is well under HSE06's with spin–orbit coupling, 0.75, but HSE06 can overstate the gaps of such compounds, so either may be the nearer."]}, "run_times": {"this_property": ["r²SCAN single point with band energies, 3 runs (8 atoms, 192 k-points): from 10 s (bands at 60 k-points) to 22 s (bands at 98 k-points) on 4 vCPUs (Intel Xeon), summing to 53 s.", "r²SCAN single point with band energies, 3 runs (8 atoms, 192 k-points): from 5 s (bands at 320 k-points) to 10 s (bands at 255 k-points) on 16 vCPUs, summing to 24 s.", "BoltzTraP2, band interpolation and Boltzmann transport (8 atoms, 6 bands, 582 irreducible k-points): 25 s on 4 vCPUs (Intel Xeon).", "Together these used 12 vCPU-minutes."]}}